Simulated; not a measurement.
{"formula": "Ba3Rh2In2", "space_group": "Pbcm", "property": "relaxed structure and formation energy", "method": {"name": "r²SCAN", "program": "dft", "known_error": "On alloys and other crystals with few anions or none in our tests, it missed measured formation enthalpies by 0.05 eV per atom and volumes by 1.5% on average. Its competing phases and elements may have used any of our builds. Put on one zero, their energies agreed within 0.13 meV per atom in nine of ten, but about one magnetic run in fifty ended in another state."}, "notes": ["A learned potential took the relaxation's first steps, and DFT finished it. No distortion of lower symmetry was looked for, except any that an order of spins or orbitals brings, so the crystal may be unstable against one.", "The hull is built from a list of measured and predicted phases of these elements, in the same method. Most of those were relaxed by a learned potential and then loosely by DFT, which in a few left the potential's cell as it was.", "In our tests the cohesive energies of 22 transition metals missed by 0.4 eV per atom on average, and a compound carries its elements' errors in proportion.", "The states at the Fermi level are averaged over about 0.1 eV.", "A label such as Ba1 counts that element's sites, in the structure's order.", "The formation energy is relative to bcc Ba, fcc Rh and tetragonal In.", "Our list of phases has no other structure of this formula, so none was compared."], "values": {"formation_energy_eV_per_atom": -0.454, "energy_above_hull_meV_per_atom": 10, "cohesive_energy_eV_per_atom": 3.57, "band_gap_eV": 0.0, "states_at_fermi_level_per_eV_per_atom": 0.61, "unenhanced_sommerfeld_coefficient_mJ_per_K2_per_mol_of_atoms": 1.45, "density_g_per_cm3": 6.62, "volume_Å3_per_atom": 30.37, "magnetic_order": "none", "dimensions_of_bonding": 3, "is_polar": false, "nearest_neighbours_Å": {"Rh–In": 2.76, "Ba–Rh": 3.01, "Ba–In": 3.32}, "neighbours": {"Ba1": "5 In at 3.32 to 3.70 Å, 4 Rh (2 at 3.48 and 2 at 3.52 Å) and 4 Ba (2 at 4.06 and 2 at 4.16 Å)", "Ba2": "4 Rh at 3.01 to 3.64 Å, 5 In at 3.51 to 4.03 Å and 4 Ba at 3.75 to 4.16 Å", "Rh": "3 In (1 at 2.76, 1 at 2.82 and 1 at 2.83 Å), 6 Ba at 3.01 to 3.64 Å and 1 Rh at 3.12 Å", "In1": "4 Rh (2 at 2.82 and 2 at 2.83 Å) and 6 Ba (2 at 3.51 and 4 at 3.67 Å)", "In2": "2 Rh at 2.76 Å (118° apart) and 7 Ba at 3.32 to 3.70 Å"}, "lowest_mixture_of_other_formulas": [{"formula": "Ba2Rh2In", "space_group": "C2/c", "share_of_atoms": 0.714, "formation_energy_eV_per_atom": -0.418, "structure_is_from": "OQMD"}, {"formula": "BaIn", "space_group": "Cmcm", "share_of_atoms": 0.286, "formation_energy_eV_per_atom": -0.579, "structure_is_from": "the Materials Project"}], "energy_above_that_mixture_meV_per_atom": 10}, "structure": {"cell": {"a": 6.493, "b": 8.939, "c": 14.652}, "sites": [["Ba", "4d", 0.1417, 0.2458, 0.25], ["Ba", "8e", 0.3405, 0.5953, 0.5896], ["Rh", "8e", 0.1274, 0.531, 0.0882], ["In", "4c", 0.1126, 0.25, 0], ["In", "4d", 0.3268, 0.5957, 0.25]], "relaxed_in": "r²SCAN", "before_relaxation": {"source": "a calculated one from the Alexandria database", "space_group": "Pbcm", "cell": {"a": 6.523, "b": 8.916, "c": 14.931}, "sites": [["Ba", "4d", 0.1368, 0.2439, 0.25], ["Ba", "8e", 0.3452, 0.5979, 0.5919], ["Rh", "8e", 0.1279, 0.5306, 0.0904], ["In", "4c", 0.1121, 0.25, 0], ["In", "4d", 0.3324, 0.5946, 0.25]]}}, "notes_on_the_results": {"notes": ["The relaxed crystal is itself among the listed phases, one from Alexandria.", "No lower state came from starting with parallel or opposed spins."]}, "run_times": {"relaxation_and_ground_state": ["The learned potential PET-MAD, first guess at the structure, which DFT may not use (28 atoms): 31 s on 4 vCPUs (AMD EPYC).", "r²SCAN single point (28 atoms, 12 k-points, spin-polarised): 59 s on 4 vCPUs (AMD EPYC).", "r²SCAN single point, 11 runs: from 10 s (28 atoms, 48 k-points, light settings) to 3.1 min (56 atoms, 24 k-points, spin-polarised, light settings) on 16 vCPUs (Intel Xeon), summing to 9.2 min.", "r²SCAN relaxation (28 atoms, 48 k-points, 5 steps): 33 s on 16 vCPUs (Intel Xeon).", "r²SCAN single point with band energies (28 atoms, 60 k-points, bands at 80 k-points): 63 s on 16 vCPUs (Intel Xeon).", "Together these used 3.0 vCPU-hours."]}}